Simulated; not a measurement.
{"formula": "C13H19NO3", "space_group": "P-1", "property": "refractive index and optical absorption", "method": {"name": "r²SCAN+rVV10 by independent particles, moved to HSE06's gap, without excitons, local fields, phonons or spin–orbit coupling", "program": "dft", "known_error": "In our tests on three crystals of molecules or rare-gas atoms the refractive index was 6 to 9% too high, partly because their relaxed cells are denser than the measured ones."}, "notes": ["Local fields, which are strong in a molecule or a molecular ion, would lower the index most along its bonds, and can halve the birefringence, though they hardly changed a carbonate's.", "The onsets rest on HSE06's gap, which is too narrow in such crystals, and leave out excitons, which lower a real edge and so take back much of that error, or reverse it. In our two tests, that gap lay 0.3 and 0.4 eV above the measured edge of absorption.", "Coordinates of k are in the reciprocal axes of the conventional cell.", "The remaining notes are on the crystal's structure and ground state.", "In a crystal of molecules, the gap in r²SCAN+rVV10 was typically 35 to 45% narrower than by G₀W₀ in our tests."], "structure": {"cell": {"a": 5.22, "b": 10.34, "c": 10.993, "alpha": 94.3, "beta": 102.14, "gamma": 102.64}, "sites": [["C", "2i", 0.0201, 0.4178, 0.3152], ["C", "2i", 0.0651, 0.5683, 0.3418], ["C", "2i", 0.1964, 0.7574, 0.0688], ["C", "2i", 0.216, 0.8934, 0.0888], ["C", "2i", 0.2572, 0.6463, 0.7676], ["C", "2i", 0.3278, 0.0701, 0.7897], ["C", "2i", 0.3322, 0.1456, 0.4715], ["C", "2i", 0.3421, 0.6361, 0.4241], ["C", "2i", 0.3489, 0.2063, 0.8068], ["C", "2i", 0.3811, 0.7859, 0.457], ["C", "2i", 0.4159, 0.7061, 0.1226], ["C", "2i", 0.4539, 0.9814, 0.1577], ["C", "2i", 0.4638, 0.126, 0.1705], ["H", "2i", 0.0435, 0.3739, 0.4033], ["H", "2i", 0.0397, 0.6099, 0.2525], ["H", "2i", 0.0919, 0.4084, 0.6139], ["H", "2i", 0.0441, 0.9312, 0.0488], ["H", "2i", 0.1448, 0.2806, 0.052], ["H", "2i", 0.1745, 0.3946, 0.2692], ["H", "2i", 0.1255, 0.8242, 0.7934], ["H", "2i", 0.1413, 0.0058, 0.7332], ["H", "2i", 0.1878, 0.1572, 0.5282], ["H", "2i", 0.182, 0.2474, 0.7656], ["H", "2i", 0.2386, 0.8035, 0.5131], ["H", "2i", 0.2381, 0.5224, 0.0552], ["H", "2i", 0.2863, 0.6025, 0.8557], ["H", "2i", 0.2776, 0.189, 0.385], ["H", "2i", 0.3083, 0.0388, 0.4463], ["H", "2i", 0.3302, 0.8303, 0.3703], ["H", "2i", 0.3757, 0.5893, 0.5106], ["H", "2i", 0.4155, 0.6279, 0.7223], ["H", "2i", 0.4964, 0.6181, 0.3753], ["O", "2i", 0.0294, 0.3309, 0.0014], ["O", "2i", 0.2532, 0.1683, 0.1485], ["O", "2i", 0.4068, 0.5742, 0.1096], ["N", "2i", 0.2923, 0.7897, 0.7915]], "relaxed_in": "r²SCAN+rVV10", "starting_structure": "a measured one from the Crystallography Open Database"}, "values": {"refractive_index_at_long_wavelengths": 1.74, "electronic_permittivity": 3.02, "refractive_index_at_589_nm": 1.78, "refractive_index_at_589_nm_by_polarisation": {"at 16° from c": 1.56, "at 28° from a": 1.83, "nearly perpendicular to the ac plane": 1.93}, "birefringence_at_long_wavelengths": 0.313, "birefringence_at_589_nm": 0.369, "abbe_number": 22, "onset_of_direct_absorption_at_1_per_μm_eV": 4.2, "onset_above_band_gap_eV": 0.06, "onset_of_direct_absorption_at_10_per_μm_eV": 4.22, "direct_absorption_at_589_nm_per_μm": 0, "efficiency_of_an_ideal_solar_cell_0.5_μm_thick_by_direct_absorption_percent": 0.0}, "ground_state": {"method": "r²SCAN+rVV10", "program": "dft", "energy_above_hull_meV_per_atom": 111, "magnetic_order": "none"}, "notes_on_the_results": {"notes": ["Every transition is moved up by 0.80 eV, which makes the least direct gap 4.20 eV, as in HSE06. The band gap in HSE06 is 4.14 eV, and without phonons nothing is absorbed between the two.", "The transition across r²SCAN+rVV10's least direct gap, at a point near k = (−0.5, 0.25, 0.06), is weak: its Kane energy 2|p|²/m is 0.45 eV, as a mean over polarisations. The first transition at that point whose mean Kane energy is 1 eV or more lies 0.68 eV higher. But absorption is strong just above that gap, so the transition across the least direct gap doesn't describe the edge.", "Some polarisation reaches 1 per μm at 4.20 eV, and at 5.30 eV all of them do, a spread of 1.10 eV. The first polarisation lies at 6° from b and the last at 15° from c, 79° apart.", "Up to 11 eV, the mean ε₂, smoothed by 0.1 eV, has 5 peaks, of which the lowest in energy and the most prominent are 2.7 at 4.5 eV, 3.3 at 5.4 eV, 1.6 at 5.9 eV and 0.91 at 8.1 eV."]}, "run_times": {"this_property": ["HSE06 single point with band energies (72 atoms, 12 k-points, bands at 5 k-points): 35 s on 32 vCPUs (Intel Xeon).", "r²SCAN+rVV10 single point with independent-particle optics (72 atoms, 40 k-points, 20-point k-mesh for the optics, 246 bands, k·p interpolation between the k-points): 34 s on 16 vCPUs (AMD EPYC).", "r²SCAN+rVV10 single point with independent-particle optics (72 atoms, 40 k-points, 1 k-point for the optics, 95 empty bands): 44 s on 16 vCPUs (Intel Xeon).", "Together these used 39 vCPU-minutes."]}}